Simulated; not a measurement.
{"formula": "BiCuOSe", "space_group": "P4/nmm", "property": "point defect", "of": {"defect": "Ni on Cu's site"}, "method": {"name": "DD-RSH-CAM supercell at one k-point, with the atoms held where r²SCAN left them after a search in PBEsol, and corrected for its size", "program": "VASP 6.6.1, with our DFT code for the band gap and the permittivities, and pydefect 0.10.1 for the correction", "known_error": "Only four levels of V to Ni in semiconductors were checked, which were 0.5 eV from measured ones on average and up to 1.2."}, "notes": ["Charges from +3 to −1 were calculated, in a supercell of 64 atoms whose images lie 11.1 Å apart. There, at one mean-value k-point, away from Γ, VASP relaxed 25 defect structures with PBEsol, and then, with r²SCAN, the best at each charge that the defect held. A relaxation stops, often at its first step in the second functional, once it is predicted to gain under 4 meV more in the first or 8 meV in the second, and that gain is counted. One that runs out of steps may have up to 50 meV left. The size correction (after Kumagai and Oba) uses a static permittivity of 40 to 136 by axis.", "Where Ni has a partly filled d or f shell, its levels are less sure, since its structures and spins come from semilocal functionals, and a hybrid too can misplace such a shell.", "Only the nearest neighbours are listed, so longer bonds may be left out.", "The remaining notes are on the crystal's structure and ground state.", "The ground state's two gaps alone don't show whether spin–orbit coupling has inverted the bands.", "r²SCAN puts Cu's and Ag's filled d levels too high, so such a compound's gap is typically 0.6 to 1.1 eV too narrow, and can close.", "With spin–orbit coupling a gap in r²SCAN is usually too narrow, unless the bands are inverted, so it needn't be nearer the real one than the gap without."], "caution": "Some of these results are doubtful; see the notes after them.", "values": {"host_band_gap_eV": 1.26, "stable_charges": [1, 0], "further_charges_may_be_stable": true, "transition_levels": [{"charges": "+1/0", "above_valence_band_eV": null, "below_conduction_band_eV": null}]}, "structure": {"origin_choice": 2, "cell": {"a": 3.916, "c": 9.035}, "sites": [["Bi", "2c", 0.25, 0.25, 0.3612], ["Cu", "2a", 0.75, 0.25, 0], ["O", "2b", 0.75, 0.25, 0.5], ["Se", "2c", 0.25, 0.25, 0.8276]], "relaxed_in": "r²SCAN", "starting_structure": "a calculated one from the Materials Project"}, "ground_state": {"method": "r²SCAN", "program": "our DFT code", "energy_above_hull_meV_per_atom": 0, "magnetic_order": "none"}, "notes_on_the_results": {"notes": ["VASP then ran DD-RSH-CAM on four of the defect's structures and on the perfect cell, with the atoms held. Those are the states that were stable in r²SCAN or might become so, with any other spin that lay lowest in PBEsol but that neither of the two could hold, and the hybrid hasn't tested any other charge. The valence-band top is the perfect cell's highest level, moved by r²SCAN's step from its k-point to the true top, and the gap of 1.3 eV is DD-RSH-CAM's by our DFT code. These values leave out spin–orbit coupling, which narrows the ground state's gap by 0.35 eV. DD-RSH-CAM's share of exact exchange falls from 100% at short range to 8% at long range, which is the inverse of the crystal's electronic permittivity, and is half way between at 0.4 Å. In our tests DD-RSH-CAM gives Cu₂O its measured gap, but makes those of CuCl, CuBr and CuI 0.5 to 0.8 eV too wide.", "As the Fermi level rises through the gap, the defect's charge goes from +1 to 0. (+1/0) isn't settled: at a charge of 0, a further electron may well be held like the one before it, but this method can't show by how much. It isn't known whether the defect can turn negative.", "Counting from the valence-band top, the study from r²SCAN's energies, in HSE06's gap of 1.1 eV, has (+1/0) at 0.88 eV; (0/−1) at 1.08 eV. That puts (+1/0) 0.25 eV and (0/−1) 0.05 eV below HSE06's conduction-band bottom.", "At a charge of +1, with two unpaired electrons and 92% of the atoms' spin on one Ni, it has 4 Se at 2.42 to 2.45 Å and 2 Cu at 2.72 Å, where Cu had 4 Se at 2.50 Å and 4 Cu at 2.77 Å (of which 2 Cu are now 2.97 Å away).", "In DD-RSH-CAM some of the charge is in a band at a charge of +3, so that state is left out.", "These further numbers aren't settled. By DD-RSH-CAM's own states, at +3, +1, 0 and −1, (+1/0) lies 0.56 eV inside the conduction band."]}, "run_times": {"this_property": ["Our DFT code, r²SCAN DFPT permittivity and Born charges with their ground state (8 atoms, 256 k-points, 1,014-point k-mesh for the density and further k-points of its own for the field's response): 49 s on 16 vCPUs (AMD EPYC).", "Our DFT code, RPA@r²SCAN dielectric matrix at one q-point with its ground state (8 atoms, 4 k-points, 1,244 empty bands, 150 eV screening cutoff): 21 s on 16 vCPUs (Intel Xeon).", "Our DFT code, DD-RSH-CAM single point (8 atoms, 147 k-points): 63 s on 16 vCPUs (Intel Xeon).", "Our DFT code, DD-RSH-CAM's screened stand-in single point with band energies (8 atoms, 147 k-points, bands at 6 k-points): 3.0 min on 16 vCPUs (Intel Xeon).", "Our DFT code, r²SCAN single point (8 atoms, 64 k-points): 7 s on 4 vCPUs (Intel Xeon).", "Our DFT code, r²SCAN single point (8 atoms, 256 k-points): 6 s on 4 vCPUs (Intel Xeon).", "Our DFT code, HSE06 single point with band energies (8 atoms, 147 k-points, bands at 6 k-points): 1.7 min on 16 vCPUs (Intel Xeon).", "Our DFT code, r²SCAN single point with band energies (8 atoms, 128 k-points, bands at 4 k-points): 8 s on 4 vCPUs (Intel Xeon).", "Our DFT code, r²SCAN DFPT Γ-point phonons, permittivity and Born charges with their ground state (8 atoms, 256 k-points, 1,014-point k-mesh for the density and further k-points of its own for the field's response): 2.1 min on 4 vCPUs (AMD EPYC 9R45).", "Our DFT code, r²SCAN DFPT Γ-point phonons with their ground state (8 atoms, 1,152 k-points): 6 s on one H100 GPU.", "pydefect, finite-size charge corrections, 29 runs: 1 to 3 s each on 4 vCPUs, summing to 68 s.", "Its runs, timed or not, include those on the perfect crystal, and the semilocal search for the defect's structures."]}}